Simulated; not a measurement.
{"formula": "Ba2ZnSn2", "space_group": "C2/m", "property": "optical response and colour of a metal", "method": {"name": "r²SCAN", "program": "dft", "known_error": "In our tests on 21 metals, its reflectance near 633 nm missed the measured one by 4 percentage points in the median, but by 19 to 28 in copper, TiN and AuAl₂, and in an earlier test by 38 in VN."}, "notes": ["The spectrum is that of independent particles, without local fields or spin–orbit coupling. The free electrons' damping isn't calculated, but taken as 0.1 eV. The transitions between bands are smeared by 0.1 eV, and their lifetimes, which would smooth peaks and dips, are left out.", "A reflectance is a flat surface's at normal incidence, and the colour is that of its mirror reflection in daylight. They and ε are means over polarisations. The film is free-standing and has that mean ε, and the sunlight is AM1.5G. The sphere is far smaller than the wavelength, and a value for a range is a mean over photon energy."], "structure": {"cell": {"a": 12.018, "b": 5.205, "c": 12.252, "beta": 119.75}, "sites": [["Ba", "4i", 0.0129, 0, 0.3334], ["Ba", "4i", 0.1863, 0, 0.1072], ["Zn", "4i", 0.2821, 0, 0.6448], ["Sn", "4i", 0.3553, 0, 0.4474], ["Sn", "4i", 0.4917, 0, 0.1194]], "relaxed_in": "r²SCAN", "starting_structure": "a guess, made by putting other elements into a known structure and scaling its cell"}, "values": {"unscreened_plasma_energy_of_free_electrons_eV": null, "polarisation_of_plasmon_and_onset": "none, as they are those of the mean ε", "lowest_plasmon_eV": null, "interband_onset_eV": null, "reflectance_percent": {"450 nm": 53, "550 nm": 53, "633 nm": 53, "650 nm": 52}, "permittivity_at_633_nm": {"ε1": 10, "ε2": 25}, "interband_ε2": {"0.5 eV": 10, "0.75 eV": 11, "1 eV": 12, "1.25 eV": 19, "1.5 eV": 19, "2 eV": 25, "3 eV": 15, "5 eV": 5.3}, "colour_CIELAB": {"L*": 78, "a*": 0, "b*": 0, "C*": 0}, "sunlight_absorbed_by_an_opaque_piece_percent": 50, "daylight_through_a_10_nm_film_percent": 19, "width_of_hyperbolic_range_eV": 0.0, "absorption_of_a_small_sphere_in_water_um2_per_um3": {"400 to 700 nm": 13, "700 to 1350 nm": 3.2}, "mean_interband_ε2_from_800_to_2500_nm": 15}, "ground_state": {"method": "r²SCAN", "program": "dft", "energy_above_hull_meV_per_atom": 51, "magnetic_order": "none"}, "notes_on_the_results": {"notes": ["In this method it is a semimetal, whose few free carriers depend on how the Fermi level is smeared. Their plasma energy comes out about 1.0 eV (1.3 along b, 0.8 perpendicular to the ab plane and 0.7 along a), which is too rough to count as a value, and the plasmon gets none either.", "Up to 8 eV, the mean ε₂ of the transitions between bands has a local peak of 25 at 2.0 eV. It is already over 1 at 0.3 eV, the lowest energy that is looked at, so no onset is given.", "At 633 nm, depending on the polarisation, the reflectance runs from 48 to 57%, a contrast of 9 points.", "The absorption of a small sphere of it in water has no strong, clear peak between 0.5 and 5 eV, but rises to 103 μm² per μm³ by 5 eV. The sphere's plasmon needs ε₁ near −3.5 and a small ε₂.", "From 2.27 eV to 2.80 eV, ε₁ is negative for one polarisation and positive for another. But to count as hyperbolic it has to be larger in size than ε₂ in both, and no such range is 0.05 eV wide. Within that stretch it comes nearest at 2.53 eV, where ε is −3.3 + 18i at 10° from c and 3.7 + 19i along b."]}, "run_times": {"this_property": ["r²SCAN single point with independent-particle optics (10 atoms, 240 k-points, 170 bands, k·p interpolation between the k-points): 70 s on 16 vCPUs (AMD EPYC)."]}}